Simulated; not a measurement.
{"formula": "Na2In2S3", "space_group": "C2/m", "property": "point defect", "of": {"defect": "In vacancy"}, "method": {"name": "r²SCAN supercell at one k-point, searched from several starting structures in PBEsol, corrected for its size, and set against HSE06's band edges", "program": "VASP 6.6.1, with our DFT code for the band edges and the permittivity, and pydefect 0.10.1 for the correction"}, "notes": ["Only the nearest neighbours are listed, so longer bonds may be left out.", "The remaining notes are on the crystal's structure and ground state.", "The gap in r²SCAN is typically 20 to 30% too narrow, by our tests."], "caution": "Some of these results are doubtful; see the notes after them.", "structure": {"cell": {"a": 6.873, "b": 11.878, "c": 8.761, "beta": 104.66}, "sites": [["Na", "2a", 0, 0, 0], ["Na", "2d", 0, 0.5, 0.5], ["Na", "4g", 0, 0.3397, 0], ["In", "8j", 0.0545, 0.1683, 0.6618], ["S", "4i", 0.2625, 0, 0.7792], ["S", "8j", 0.2357, 0.1669, 0.212]], "relaxed_in": "r²SCAN", "starting_structure": "a guess, made by putting other elements into another crystal's structure, and relaxing or resizing it with learned potentials"}, "values": {"stable_charges": null, "transition_levels": null, "formation_energy_with_fermi_level_at_valence_band_top_eV": null, "formation_energy_with_fermi_level_in_mid_gap_eV": null}, "ground_state": {"method": "r²SCAN", "program": "our DFT code", "energy_above_hull_meV_per_atom": 0, "magnetic_order": "none"}, "notes_on_the_results": {"notes": ["By its imaginary polar vibration the perfect crystal would distort at 0 K, and these numbers are for the undistorted form.", "Charges from +3 to −3 were calculated, in a supercell of 56 atoms whose images lie 11.8 Å apart. There, at one mean-value k-point, away from Γ, VASP relaxed 21 defect structures with PBEsol, and then, with r²SCAN, the best at each charge that the defect held. A relaxation stops, often at its first step in the second functional, once it is predicted to gain under 4 meV more in the first or 8 meV in the second, and that gain is counted. One that runs out of steps may have up to 50 meV left. The size correction (after Kumagai and Oba) uses a static permittivity taken as 14 to 37 by axis. In our DFT code's perturbation theory with r²SCAN a polar vibration is imaginary, at 55i cm⁻¹, so the crystal has no static permittivity of its own, and that vibration is taken as real and very soft.", "The band edges are HSE06's, by our DFT code, 2.3 eV apart. Aligned by the mean electrostatic potential, HSE06's valence-band top lies 0.28 eV below r²SCAN's, and its conduction-band bottom 0.10 eV above r²SCAN's, whose gap is 1.93 eV with the supercell's settings. Unless it is said below, a deep level stays put while those edges move, so its depth changes by that edge's shift.", "The defect's levels aren't settled, since at a charge of +3, +1 and 0 the whole cell rearranged. Started from the same rearrangement, the perfect supercell falls by 0.18 eV in PBEsol, so at the search's rough settings the crystal itself isn't stable.", "The study goes on without counting those runs of the defect, so none of the numbers below is settled. That leaves no calculated state at a charge of +3 and 0, though one there may be stable. It may lie far lower, so any formation energy below may be far too high, and any charge beyond those that were calculated is a guess. Started from the distortion around one of the defect's states, the perfect supercell falls by 0.17 eV in PBEsol, and each state's energy may hold a gain of that kind. As the Fermi level rises through the gap, the defect's charge goes from +1 to −1, then −3. (+1/−1) isn't settled: at a charge of 0, a state that holds its hole may be missing. Whatever that state's energy, the charges +1 and −1 cross 0.49 eV above the valence-band top and 1.81 eV below the conduction-band bottom, so the acceptor level is at least that deep. The charge of +1 may not be stable at all, since the state at a charge of 0 may lie lower. (−1/−3) lies 1.58 eV above the valence-band top and 0.73 eV below the conduction-band bottom. It takes more than one electron at once, but there the charge −2 lies 0.01 eV higher, so near that a negative U isn't shown.", "At a charge of +1, one S atom nearby moves 2.1 Å, into the empty site, and then has 1 S at 2.10 Å and 1 In at 2.57 Å. At a charge of −1, one In atom nearby moves 1.4 Å, to lie between two empty sites, and then has 6 S at 2.75 to 2.81 Å. At a charge of −3, one Na atom nearby moves 1.1 Å, and then has 3 S at 2.66 to 2.90 Å, while 2 other Na atoms move 0.7 to 0.9 Å.", "Formation energy, not settled: 2.10 eV with the Fermi level in mid-gap (2.27 eV at the valence-band top and −0.50 eV at the conduction-band bottom), under the conditions of growth that favour the defect most, with a chemical potential, counted from the element at 0 K, of −0.09 eV for In, in equilibrium with solid NaInS₂ from the Materials Project and solid Na₅InS₄ from the Materials Project. Under the conditions that favour it least, it costs 0.09 eV more. Where the energy is below zero, the defect would form until it had moved the Fermi level.", "At a charge of −3 the defect can capture a hole from the valence-band top, which frees 1.57 eV. Its luminescence isn't settled, since its levels aren't, so these numbers are only for information. The atoms then move, by 4.4 amu^½ Å in mass-weighted distance, and give 0.77 eV to phonons, so the emission peaks at 0.80 eV. Of that relaxation, 0.24 eV is the correction for the cell's size, mostly for the ions' polarisation beyond it. The motion and its forces are only those within the cell. By the forces that set off that motion, the phonons' mean energy is 19 meV, and so the Huang–Rhys factor is 41. That makes the band 0.28 eV wide at half its height in the cold, and 0.48 eV at 300 K. The two states' parabolas cross 0.21 eV up, which is the classical barrier to capture without light. Any error in HSE06's gap passes into these energies. This capture is at the level (−2/−3), 1.57 eV above the valence-band top and 0.74 eV below the conduction-band bottom. That isn't among the levels above, since the state at a charge of −2 misses being stable by 0.01 eV where it comes nearest. In that state, with one unpaired electron and 48% of the atoms' spin on one In, one Na atom nearby moves 1.0 Å, and then has 3 S at 2.67 to 2.90 Å, while 3 other Na atoms move 0.6 to 0.9 Å.", "At a charge of +3, +1, 0, −1 and −2 at least one starting structure didn't settle, or rearranged the whole cell, and is left out. Not every starting structure settled in the search for a distortion that traps a hole at a charge of −1, so a lower state at a charge of 0 may have been missed.", "These further numbers aren't settled. States at a charge of +3, +1 and 0 aren't counted, since the whole cell rearranged. If they are counted, then by r²SCAN's own states, at +3, +1, 0, −1, −2 and −3, the metastable (0/−1) lies 0.31 eV above the valence-band top, (+3/+1) lies 0.45 eV above the valence-band top, (+1/−1) lies 0.73 eV above the valence-band top and the uncounted state at a charge of 0 misses being stable by 0.42 eV. A carrier in a wide orbital is counted from its band edge there, and moves with it from r²SCAN to HSE06. The energy of so spread a hole depends on the cell. At its one k-point, the perfect crystal's highest filled level lies 0.08 eV below the valence-band top. A rearranged cell's energy may include the 0.18 eV that the perfect supercell gains too. At a charge of 0 the search for a trapped hole found one that is bound by 0.84 eV, but without the hole that structure relaxes in PBEsol to 0.21 eV below the counted one at −1. The distortion that traps the hole costs 0.54 eV, so that its light would peak at 0.93 eV."], "on_the_method": {"known_error": "This sort of defect wasn't checked systematically, but donors' levels deeper than 0.1 eV were 0.4 eV from measured ones on average, and anion vacancies' 0.6 eV; formation energies were 0.5 eV off for Schottky and Frenkel pairs, nearly all in halides, and a like calculation of neutral oxygen vacancies was 0.8 eV off."}}, "run_times": {"this_property": ["Our DFT code, r²SCAN single point (14 atoms, 30 k-points): 11 s on 4 vCPUs (Intel Xeon).", "Our DFT code, r²SCAN single point (14 atoms, 135 k-points): 5 s on 16 vCPUs (AMD EPYC).", "Our DFT code, HSE06 single point with band energies (14 atoms, 30 k-points, bands at 1 k-point): 97 s on 16 vCPUs (Intel Xeon).", "Our DFT code, r²SCAN single point with band energies (14 atoms, 63 k-points, bands at 4 k-points): 17 s on 4 vCPUs (Intel Xeon).", "Our DFT code, r²SCAN DFPT Γ-point phonons, permittivity and Born charges with their ground state (14 atoms, 45 k-points, further k-points of its own for the field's response): 39 s on 16 vCPUs (AMD EPYC).", "pydefect, finite-size charge corrections, 41 runs: 1 to 3 s each on 4 vCPUs, summing to 91 s.", "Its runs, timed or not, include those on the perfect crystal, and any on an element, but not those behind its hull of competing phases."]}}